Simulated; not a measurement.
{"formula": "VAl", "space_group": "Cmmm", "property": "orbital make-up of the electronic states", "method": {"name": "r²SCAN, with Löwdin's projections of the states", "program": "our DFT code", "known_error": "In our tests on 61 crystals, our DFT code and VASP agreed within 0.05 eV on a centre and 1 point on a share nine times in ten, but another choice of orbitals often changes a share by 10 to 60% of itself, and typically moves a centre by 0.1 eV, or by 0.3 for an early metal's d and 0.7 for a metal's p."}, "notes": ["Our DFT code projects the states on free atoms' orbitals, made orthogonal by Löwdin's method, and our own script averages over energy, so counts and shares are approximate.", "A shell's centre is the mean energy of the middle 80% of its filled states, over all its element's atoms, and its marks are the means around their 10% and 90% points. Its count includes its share of the bonds, so a formally empty shell has one too.", "Energies are from the Fermi level, and states are counted down to −17 eV. A shell may have gaps between its marks, so its centre is a mean and needn't be a level. Weight in a distant band can pull a mark far out, and the centre too.", "Densities of states are of both spins, and are converged to about 5%, except beside narrow peaks and in dips. Those at the Fermi level are averaged over about 0.1 eV, so beside a steep edge they take in its tail.", "The rest of the states lies in shells that aren't named, such as most elements' outer s, or in no orbital, as between the atoms. Most metals' empty p shells aren't projected on, so their neighbours' counts and shares take in part of that weight.", "The remaining notes are on the crystal's structure and ground state.", "r²SCAN can give a metal moments that are too large, or that the real one lacks, and can choose the wrong order.", "r²SCAN's large moments on V made several metals' volumes over 5% too large in our tests."], "caution": "The crystal's structure or ground state is in some doubt; see the notes after the results.", "structure": {"cell": {"a": 3.479, "b": 4.114, "c": 4.062}, "sites": [["V", "2a", 0, 0, 0], ["Al", "2c", 0.5, 0, 0.5]], "relaxed_in": "r²SCAN", "starting_structure": "a calculated one from the Materials Project"}, "values": {"filled_shells": {"V 3d": {"electrons_per_atom": 4.0, "centre_eV": -1.92, "lower_mark_eV": -3.9, "upper_mark_eV": -0.7}, "Al 3p": {"electrons_per_atom": 2.4, "centre_eV": -3.84, "lower_mark_eV": -7.6, "upper_mark_eV": -1.6}}, "states_at_the_fermi_level_per_eV_per_atom": 0.37, "mean_states_per_eV_per_atom_in_ranges_from_the_fermi_level": {"−1.5 to 0 eV": 0.57, "−0.3 to 0 eV": 0.4, "0 to 0.3 eV": 0.37, "0 to 1.5 eV": 0.96}, "shares_at_the_fermi_level_percent": {"V 3d": 70, "Al 3p": 15, "the rest": 16}, "states_at_the_fermi_level_per_eV_per_atom_of_its_element": {"V 3d": 0.52, "Al 3p": 0.11}}, "ground_state": {"method": "r²SCAN", "program": "our DFT code", "energy_above_hull_meV_per_atom": 40, "magnetic_order": "antiferromagnetic"}, "notes_on_the_results": {"notes": ["Within 1.5 eV of the Fermi level the density of states, per eV and atom and averaged over about 0.1 eV, is highest (1.40) at the lower end of that range. Within 1.5 eV of the Fermi level it is lowest (0.32) at −0.40 eV.", "The remaining notes are on the crystal's structure and ground state.", "The crystal lies 40 meV per atom above another structure of this formula, one from OQMD in space group P2_1/m."]}, "run_times": {"this_property": ["Our DFT code, r²SCAN single point with density of states (4 atoms, 11×11×11 k-mesh, 21×21×21 k-mesh for the density of states, spin-polarised): 25 s on 16 vCPUs (AMD EPYC)."]}}